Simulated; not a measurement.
{"material": "amorphous SiO₂/largely crystalline HfO₂ with an oxide layer of 50% La and 50% Ta", "family": "dipole layers between amorphous silica and largely crystalline hafnia", "design": {"dopant": "La", "codopant": "Ta", "share": 50}, "added_cations_1e14_per_cm2": {"La": 3.63, "Ta": 3.63}, "method": "Learned potentials made this structure. NEP89 quenched the two films, and PET-MAD relaxed them, and then, with every mass set to 25 u, melted the middle of the stack at 5000 K, held it at 3200 K for 4.5 ps, cooled it to 1400 K in 9 ps and then to 100 K, and relaxed it. r²SCAN at 500 eV (PAW, Γ point, dipole correction) then relaxed it for up to 12 steps, towards 0.12 eV/Å. Atoms tagged 0 stayed where the potentials put them, and those tagged 2 moved as one body. The undoped stacks' and crystalline oxides' values were calculated beforehand in the DFT code, with the same PAW files. A threshold shift is the vacuum step of a blank, which is the same stack with a layer of HfO₂, less this stack's.", "check_against_measurements": "This method missed its check: for six elements, differences between mean shifts were 0.32 V off, where 0.25 was allowed and predicting no change gives 0.44. That supports a large change's direction, and not its size. The other quantities are unchecked.", "limits": "There is no silicon channel, gate metal or fixed charge, and the layer was put at the interface by hand. The potentials have no explicit long-range electrostatics. PET-MAD's energies favour large dipoles more than r²SCAN's do, so it probably exaggerates differences between layers. The slab's free faces can set its gap. The melt's height is fixed by an assumed volume for each oxide, which the added thickness mostly repeats.", "note": "This is one small glass. Its step scatters from glass to glass by 0.6 to 1.2 V, depending on the layer, so only the mean of many is a prediction. A state's shares are as the DFT code divides it among the atoms, and another division would give other shares.", "zero_of_the_shifts": "The blank only adds HfO₂ to HfO₂, which should shift nothing, yet its vacuum step lies 0.26 ± 0.05 V from that of the stack with no layer, for an unknown cause. So the zero of these shifts is unsure by about that much, and those from the blank were mostly more negative than the measured ones.", "threshold_shift_of_all_cells_V": {"mean": -0.384, "standard_error": 0.066, "cells": 128, "mean_from_the_stack_with_no_layer": -0.119}, "r2SCAN": {"vacuum_step_hafnia_less_silica_eV": -2.149, "slab_gap_eV": 3.772, "highest_filled_state_shares": {"O": 0.95, "Si": 0.02, "Hf": 0.0, "La": 0.02, "Ta": 0.01}, "lowest_empty_state_shares": {"O": 0.36, "Si": 0.0, "Hf": 0.08, "La": 0.04, "Ta": 0.51}, "threshold_shift_V": 0.295, "largest_force_left_eV_per_angstrom": 0.045, "dopants": {"La": {"effective_coordination_number": 4.84, "oxygen_bond_angstrom": 2.409, "share_of_its_oxygens_on_Si": 0.39, "share_of_its_oxygens_on_Hf": 0.39}, "Ta": {"effective_coordination_number": 5.1, "oxygen_bond_angstrom": 1.938, "share_of_its_oxygens_on_Si": 0.06, "share_of_its_oxygens_on_Hf": 0.53}}, "Si_O_Si_bridges": 43, "oxygens_on_one_Si": 10, "O_O_bonds": 0}, "structure_from_the_learned_potentials": {"cell_angstrom": [10.5, 10.5, 30.0], "elements": "O O O O O O O O O O Si O O Si O Si O Si Si Si O O Si O Si Si O O O O O O O O O Si Si Si Si O O O O Si Si Si Si O O O O O O Si O Si Si Si O Si Si O O O Si O O O O O O O Hf O O Hf O O O Hf Hf O Hf O Hf Hf Hf Hf O Hf O O Hf O O O Hf Hf Hf O O O O O O O O O O O O Hf Hf O Hf Hf O O O Hf O O Hf O O O O O Hf O O O O O O Hf O O Hf O O O O Hf La O O O La Ta O O O Ta O Ta Ta O O O O La La O O O O O", "tags": "000000101001100110010111001110000001011111110011010100101011101010111111111211222211112211212122112222211112221211221211111121212122122122112222111111111111111111111111", "positions_angstrom": [[5.554, 1.892, 6.406], [6.562, 4.452, 5.897], [10.26, 9.547, 7.843], [0.335, 1.472, 8.962], [4.855, 10.169, 7.77], [3.696, 0.195, 5.429], [10.142, 6.204, 13.066], [0.95, 10.071, 5.516], [1.955, 8.776, 12.281], [6.982, 8.707, 7.871], [5.445, 3.518, 6.7], [0.067, 3.683, 13.597], [5.133, 9.916, 12.711], [2.313, 3.588, 6.333], [0.058, 5.784, 8.109], [4.869, 6.709, 10.069], [3.363, 5.463, 15.237], [0.138, 5.9, 6.494], [1.889, 1.726, 8.566], [3.913, 6.231, 13.923], [4.656, 7.613, 8.675], [1.135, 7.445, 9.976], [9.893, 5.018, 14.134], [7.373, 3.668, 10.257], [2.177, 0.62, 5.89], [10.296, 10.442, 9.172], [6.887, 3.052, 12.882], [7.204, 1.219, 11.09], [7.475, 9.304, 11.894], [8.821, 9.131, 5.812], [3.919, 3.954, 6.242], [5.776, 3.847, 8.29], [0.394, 7.495, 6.144], [2.238, 0.575, 7.498], [6.264, 9.827, 5.63], [5.894, 9.123, 11.555], [7.304, 8.705, 6.258], [3.426, 2.081, 11.3], [0.324, 6.062, 9.69], [9.901, 8.33, 11.715], [8.858, 10.324, 9.848], [6.228, 5.881, 9.987], [2.887, 5.88, 12.682], [2.621, 5.032, 11.327], [7.601, 5.665, 6.34], [6.919, 4.729, 9.094], [8.325, 0.109, 11.359], [5.12, 7.675, 11.374], [7.612, 5.646, 7.962], [3.66, 5.667, 10.244], [9.173, 5.46, 5.893], [9.435, 0.694, 12.358], [2.057, 3.175, 7.881], [10.387, 9.056, 6.3], [0.902, 9.955, 10.251], [5.102, 0.3, 6.286], [7.008, 6.184, 13.776], [5.566, 8.991, 8.636], [1.204, 4.987, 10.519], [0.896, 8.6, 11.106], [6.596, 2.659, 11.319], [7.103, 7.134, 5.803], [8.146, 4.971, 14.23], [1.957, 2.213, 5.467], [9.224, 6.871, 11.913], [1.336, 4.87, 5.984], [5.73, 9.696, 10.054], [7.685, 6.754, 12.416], [2.756, 3.485, 11.761], [9.376, 6.132, 10.458], [2.879, 1.658, 9.832], [4.998, 2.471, 11.144], [2.918, 10.246, 17.102], [1.33, 9.616, 20.742], [6.566, 4.108, 18.877], [1.346, 7.227, 23.038], [3.428, 4.193, 18.573], [8.474, 4.396, 20.443], [8.346, 5.861, 24.514], [10.097, 4.562, 24.143], [4.849, 1.978, 23.041], [4.849, 5.858, 24.51], [1.34, 8.159, 19.281], [8.267, 1.76, 20.939], [4.807, 2.924, 19.172], [8.393, 8.22, 19.227], [6.595, 9.81, 24.14], [6.599, 4.565, 24.141], [8.71, 8.174, 17.054], [6.612, 0.229, 20.45], [6.595, 8.338, 22.748], [1.395, 1.603, 20.889], [1.346, 1.976, 23.042], [3.009, 9.344, 19.045], [1.345, 8.667, 24.563], [8.344, 0.609, 24.518], [4.86, 8.281, 19.084], [10.222, 0.355, 20.482], [10.094, 9.812, 24.141], [3.097, 3.087, 22.757], [10.097, 3.088, 22.755], [8.343, 8.667, 24.56], [4.85, 3.418, 24.567], [6.694, 9.352, 18.816], [8.87, 0.332, 16.898], [4.915, 6.936, 20.76], [1.278, 4.48, 20.143], [4.843, 0.608, 24.513], [10.097, 8.338, 22.751], [3.096, 8.339, 22.751], [0.912, 0.55, 17.164], [8.346, 7.226, 23.036], [3.071, 5.416, 20.309], [10.129, 6.74, 18.897], [4.846, 7.226, 23.036], [3.098, 4.562, 24.143], [1.346, 6.915, 20.931], [1.347, 5.857, 24.511], [8.382, 9.722, 20.67], [6.523, 5.61, 20.4], [9.78, 1.744, 18.991], [4.762, 1.722, 20.863], [3.338, 9.6, 13.423], [3.008, 6.83, 18.845], [8.347, 3.419, 24.568], [4.883, 9.669, 20.584], [10.094, 5.809, 22.555], [10.135, 9.361, 18.938], [8.347, 1.975, 23.043], [4.654, 9.088, 17.139], [1.346, 3.416, 24.571], [3.089, 0.56, 22.556], [8.282, 6.946, 20.863], [3.096, 5.811, 22.557], [10.092, 0.56, 22.558], [3.045, 0.404, 20.445], [4.846, 8.666, 24.564], [6.594, 0.56, 22.557], [10.221, 5.554, 20.51], [9.133, 2.305, 15.275], [1.343, 0.607, 24.515], [6.598, 5.81, 22.553], [6.599, 3.089, 22.754], [3.095, 9.813, 24.141], [0.585, 1.488, 13.531], [6.674, 6.832, 18.736], [7.071, 7.166, 15.069], [2.884, 1.026, 12.421], [6.739, 9.424, 16.066], [7.31, 2.609, 14.7], [6.579, 0.971, 15.044], [5.472, 5.717, 13.565], [6.64, 1.646, 18.944], [10.074, 2.043, 16.994], [2.974, 0.033, 15.157], [8.123, 2.875, 19.319], [10.204, 9.448, 16.634], [1.451, 8.563, 17.136], [3.576, 1.256, 18.516], [1.033, 3.038, 16.53], [8.982, 3.59, 17.719], [1.948, 5.192, 16.836], [8.008, 5.629, 16.731], [6.631, 3.712, 15.966], [3.908, 7.83, 14.179], [4.834, 4.374, 20.681], [10.416, 9.763, 14.881], [10.215, 5.49, 15.663]]}, "structure_after_r2SCAN": {"cell_angstrom": [10.5, 10.5, 30.0], "elements": "O O O O O O O O O O Si O O Si O Si O Si Si Si O O Si O Si Si O O O O O O O O O Si Si Si Si O O O O Si Si Si Si O O O O O O Si O Si Si Si O Si Si O O O Si O O O O O O O Hf O O Hf O O O Hf Hf O Hf O Hf Hf Hf Hf O Hf O O Hf O O O Hf Hf Hf O O O O O O O O O O O O Hf Hf O Hf Hf O O O Hf O O Hf O O O O O Hf O O O O O O Hf O O Hf O O O O Hf La O O O La Ta O O O Ta O Ta Ta O O O O La La O O O O O", "tags": "000000101001100110010111001110000001011111110011010100101011101010111111111211222211112211212122112222211112221211221211111121212122122122112222111111111111111111111111", "positions_angstrom": [[5.554, 1.892, 6.406], [6.562, 4.452, 5.897], [10.26, 9.547, 7.843], [0.335, 1.472, 8.962], [4.855, 10.169, 7.77], [3.696, 0.195, 5.429], [10.1, 6.165, 13.042], [0.95, 10.071, 5.516], [1.968, 8.718, 12.227], [6.982, 8.707, 7.871], [5.445, 3.518, 6.7], [0.012, 3.628, 13.486], [5.187, 9.856, 12.742], [2.313, 3.588, 6.333], [0.058, 5.784, 8.109], [4.862, 6.695, 10.053], [3.379, 5.381, 15.154], [0.138, 5.9, 6.494], [1.889, 1.726, 8.566], [3.89, 6.176, 13.84], [4.656, 7.613, 8.675], [1.147, 7.386, 9.972], [9.812, 4.935, 14.045], [7.391, 3.651, 10.237], [2.177, 0.62, 5.89], [10.296, 10.442, 9.172], [6.777, 3.035, 12.829], [7.238, 1.201, 11.109], [7.497, 9.269, 11.876], [8.821, 9.131, 5.812], [3.919, 3.954, 6.242], [5.776, 3.847, 8.29], [0.394, 7.495, 6.144], [2.238, 0.575, 7.498], [6.264, 9.827, 5.63], [5.916, 9.093, 11.542], [7.304, 8.705, 6.258], [3.453, 2.047, 11.263], [0.325, 6.014, 9.68], [9.898, 8.29, 11.683], [8.857, 10.311, 9.834], [6.224, 5.867, 9.994], [2.821, 5.855, 12.637], [2.615, 4.989, 11.284], [7.601, 5.665, 6.34], [6.919, 4.729, 9.094], [8.347, 0.076, 11.35], [5.11, 7.665, 11.36], [7.612, 5.646, 7.962], [3.659, 5.644, 10.222], [9.173, 5.46, 5.893], [9.473, 0.629, 12.342], [2.057, 3.175, 7.881], [10.387, 9.056, 6.3], [0.902, 9.919, 10.23], [5.102, 0.3, 6.286], [6.943, 6.089, 13.656], [5.566, 8.991, 8.636], [1.199, 4.911, 10.484], [0.889, 8.557, 11.069], [6.59, 2.628, 11.255], [7.103, 7.134, 5.803], [8.083, 4.891, 14.129], [1.957, 2.213, 5.467], [9.208, 6.839, 11.873], [1.336, 4.87, 5.984], [5.735, 9.695, 10.058], [7.661, 6.72, 12.352], [2.803, 3.453, 11.748], [9.374, 6.081, 10.438], [2.866, 1.619, 9.825], [5.011, 2.412, 11.024], [2.77, 10.041, 16.955], [1.193, 9.374, 20.568], [6.434, 3.892, 18.739], [1.205, 6.966, 22.852], [3.3, 3.962, 18.398], [8.348, 4.16, 20.292], [8.204, 5.6, 24.328], [9.955, 4.301, 23.957], [4.707, 1.717, 22.855], [4.707, 5.597, 24.324], [1.202, 7.925, 19.1], [8.114, 1.521, 20.755], [4.685, 2.7, 19.005], [8.256, 8.009, 19.064], [6.453, 9.55, 23.954], [6.458, 4.304, 23.955], [8.573, 7.999, 16.898], [6.474, 0.006, 20.252], [6.453, 8.077, 22.562], [1.255, 1.36, 20.709], [1.204, 1.715, 22.856], [2.874, 9.106, 18.89], [1.204, 8.406, 24.377], [8.203, 0.348, 24.331], [4.725, 8.062, 18.894], [10.086, 0.115, 20.29], [9.953, 9.551, 23.955], [2.956, 2.827, 22.57], [9.955, 2.827, 22.569], [8.202, 8.407, 24.374], [4.708, 3.157, 24.381], [6.56, 9.141, 18.64], [8.776, 0.147, 16.674], [4.759, 6.692, 20.576], [1.136, 4.242, 19.943], [4.701, 0.348, 24.327], [9.955, 8.077, 22.565], [2.955, 8.078, 22.565], [0.775, 0.312, 17.065], [8.204, 6.965, 22.85], [2.93, 5.18, 20.116], [9.962, 6.505, 18.718], [4.704, 6.966, 22.85], [2.956, 4.301, 23.957], [1.204, 6.671, 20.746], [1.206, 5.596, 24.325], [8.24, 9.49, 20.504], [6.382, 5.382, 20.225], [9.641, 1.52, 18.825], [4.639, 1.478, 20.687], [3.346, 9.536, 13.338], [2.856, 6.589, 18.653], [8.206, 3.158, 24.381], [4.754, 9.43, 20.404], [9.952, 5.548, 22.369], [9.998, 9.133, 18.775], [8.205, 1.714, 22.857], [4.52, 8.902, 16.984], [1.204, 3.155, 24.384], [2.947, 0.299, 22.37], [8.138, 6.712, 20.692], [2.955, 5.55, 22.37], [9.95, 0.299, 22.372], [2.91, 0.166, 20.264], [4.704, 8.405, 24.378], [6.452, 0.299, 22.37], [10.084, 5.314, 20.32], [8.977, 2.179, 15.137], [1.202, 0.347, 24.329], [6.456, 5.549, 22.367], [6.458, 2.828, 22.568], [2.953, 9.552, 23.955], [0.627, 1.474, 13.486], [6.548, 6.616, 18.577], [6.942, 7.045, 14.966], [2.945, 0.979, 12.387], [6.6, 9.284, 15.894], [7.158, 2.514, 14.62], [6.376, 0.91, 15.004], [5.414, 5.623, 13.406], [6.51, 1.427, 18.742], [9.936, 1.821, 16.826], [2.834, -0.062, 15.042], [7.993, 2.66, 19.148], [10.106, 9.218, 16.452], [1.338, 8.341, 16.977], [3.441, 1.033, 18.362], [0.91, 2.742, 16.218], [8.879, 3.378, 17.569], [1.877, 4.922, 16.632], [7.909, 5.493, 16.615], [6.505, 3.649, 15.873], [3.927, 7.771, 14.117], [4.682, 4.131, 20.517], [10.365, 9.526, 14.723], [10.14, 5.339, 15.592]]}, "run_times": ["melt and quench of 2 cells with the learned potential PET-MAD, 64 runs (168 atoms): 2,310 to 6,753 s each on 4 vCPUs (AMD EPYC, Intel Xeon).", "r²SCAN relaxation, 128 runs (168 atoms): 128 to 709 s each on 16 vCPUs (AMD EPYC, Intel Xeon).", "HSE06 single point, 4 runs (168 atoms): 451 to 754 s each on 16 vCPUs (AMD EPYC)."]}